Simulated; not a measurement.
{"formula": "La3Pd5Si", "space_group": "Imma", "property": "plasma frequency and Fermi velocity", "method": {"name": "r²SCAN", "program": "The DFT code and BoltzTraP2 26.3.1", "known_error": "In our tests on 28 metals, its plasma frequencies missed the measured ones by 13% in the median and were mostly too high, most of all in the magnets Fe and FeSn, at 1.7 and 2.6 times the measured."}, "notes": ["BoltzTraP2 interpolated the bands from 655 irreducible k-points. The sums over the Fermi surface are at 300 K, without spin–orbit coupling. The plasma frequency is Drude's, unscreened. All electrons are taken to have one mean free path λ, which isn't calculated. Correlations that make electrons heavier are left out."], "structure": {"cell": {"a": 7.476, "b": 13.204, "c": 7.683}, "sites": [["La", "4e", 0, 0.25, 0.6321], ["La", "8h", 0, 0.0489, 0.2693], ["Pd", "4c", 0.25, 0.25, 0.25], ["Pd", "16j", 0.1975, 0.1082, 0.9373], ["Si", "4e", 0, 0.25, 0.0378]], "relaxed_in": "r²SCAN", "starting_structure": "a calculated one from the Materials Project"}, "values": {"plasma_frequency_eV": 2.28, "rms_fermi_velocity_1e5_m_per_s": 3.01, "resistivity_times_mean_free_path_1e-16_ohm_m2": 31.3, "lowest_plasma_frequency_eV": 2.04, "highest_plasma_frequency_eV": 2.56, "resistivity_times_mean_free_path_along_best_axis_1e-16_ohm_m2": 26.5, "resistivity_times_mean_free_path_along_worst_axis_1e-16_ohm_m2": 35.2}, "ground_state": {"method": "r²SCAN", "program": "dft", "energy_above_hull_meV_per_atom": 0, "magnetic_order": "none"}, "notes_on_the_results": {"notes": ["The plasma frequency is 2.56 eV along a, 2.21 along b and 2.04 along c, with a root mean square of 2.28.", "The resistivity times λ is 26.5 × 10⁻¹⁶ Ω m² along a, 33.6 along b and 35.2 along c, with a harmonic mean of 31.3."]}, "run_times": {"this_property": ["r²SCAN single point with band energies, 7 runs (18 atoms, 135 k-points): from 13 s (bands at 40 k-points) to 62 s (bands at 320 k-points) on 16 vCPUs (AMD EPYC), summing to 5.0 min.", "BoltzTraP2, band interpolation and Boltzmann transport, 4 runs (18 atoms): from 2 s (8 bands, 40 irreducible k-points) to 5 s (8 bands, 655 irreducible k-points) on 4 vCPUs (Intel Xeon), summing to 14 s.", "Together these used 80 vCPU-minutes."]}}